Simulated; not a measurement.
{"step": "MoO2(HBr)N* → MoO2N* + HBr*", "face": "β-Mo₂N(001)", "about": "Part of a network of reactions for the thermal atomic layer deposition of Mo2N on itself. The slab was cut from the crystal at rev-vdW-DF2's lattice (a = 4.244, c = 7.987 Å), and is 10.3 Å thick, with its lowest 67% of atoms held and Mo and N outermost. In rev-vdW-DF2 it had the lowest surface energy of 12 endings with the film's own formula, of 8 low-index faces that aren't polar, each in its smallest cell. In rev-vdW-DF2's tests of this slab with Cl, CO and an adatom, a finer k-mesh than the energies' moved an energy of adsorption by up to 0.03 eV (1.3%), a wider cell (where the site was the same) by 0.01 eV (0.4%), and more held layers by 0.01 eV (0.6%), where the percentages are of those energies' mean size. In rev-vdW-DF2 3.5% of the bulk crystal's phonon modes are imaginary, down to 125i cm⁻¹, so it may distort, though this slab didn't. By that functional's static energies this ending would take up more N wherever the film is stable, so a lone fragment here binds to a face that would probably be partly covered. Vibrations are taken on a rigid slab, so by the reduced mass the stretch of a bond to one of its N, other than H's, can be a quarter or more too low. The film is taken to be this form of the crystal, though it may grow in another, or be amorphous.", "method": "Plane-wave PAW DFT in our DFT code. rev-vdW-DF2 made the structures and vibrations, from starts that learned potentials proposed, and r²SCAN+rVV10, optB88-vdW and RPBE are single points on those structures. optB88-vdW is close kin to rev-vdW-DF2, so their agreement shows little, and RPBE has no dispersion, so it binds large fragments too weakly. A star marks what is adsorbed. Each fragment is alone in its cell on a clean face, where a film that grows is crowded and rough. Energies are electronic, with no zero-point energy unless they say so. The slab is Mo72N36, with its lowest 72 atoms held, in a cell of 1.08 nm² by 27.5 Å, with a dipole correction. Its k-mesh is 2×2 shifted for structures and 3×3 shifted for energies, which are extrapolated from a Gaussian smearing of 0.2 eV. Each energy had a search for lower electronic states. rev-vdW-DF2's also tested for a magnet, and the other methods have spin only where it found one. Wavenumbers are with the slab held still, so by the reduced mass the stretch of a bond to one of its atoms is too low, by up to about half where that atom is much the lighter. Reactants and products are each at their lowest found, and apart, from runs that aren't among those timed here. Atoms count as bonded within 1.22 times the sum of their covalent radii plus 0.1 Å, and hollows of different stacking aren't told apart.", "search": "The learned potential PET-MAD began 36 scans and 80 guesses with the bonds half made, and refined the lowest. Another learned potential climbed from 32 copies of the lowest tops. DFT tried 2 of the lowest paths, and a lower one may exist. Moves between sites and conformers are taken to be faster than the step. One calculator jumped between all these structures, which is the likely cause of any warning on its trajectory's energy.", "known_errors": ["Against 15 barriers of small molecules on Ru, Rh, Ir and NiAl, derived from measurements (three are those of functionals that match molecular beams, one of them RPBE), the mean absolute error was 0.41 eV (46% of the mean size) in rev-vdW-DF2, 0.50 (55%) in r²SCAN+rVV10, 0.35 (39%) in optB88-vdW and 0.16 (18%) in RPBE. On average rev-vdW-DF2 put the 7 from the gas 0.56 eV (77%) too low, the 5 splittings on the surface 0.29 eV (31%) too low and the 3 recombinations 0.28 eV (22%) too high. In rev-vdW-DF2, 29 differences between them of over 0.2 eV (0.87 on average) were 58% off, and 86% had the right sign. So rev-vdW-DF2 missed our pass mark (0.2 eV and 25%, with differences under 50% off and 85% right in sign). RPBE met it. Trends between faces are barely tested. No measured case had a halogen, a precursor or a large ligand, or was on Mo or a silicide.", "In all 26 whole reactions that were checked against tabulated enthalpies (of metal halides, carbonyls and RuO₄), all four methods put the way from the gaseous precursor to the film too far uphill, by a mean 1.6 to 1.9 eV a molecule (47% to 57% of the mean size). Their spread doesn't show this error, and how it's shared among the steps is unknown.", "A random 162 steps were searched again on PET-MAD alone, about three times as hard and from another seed. In rev-vdW-DF2 its top was over 0.1 eV lower (about 14% of a typical barrier) in 24, and that much higher in 11. Only 10 of the lower ones were converged saddles that lead to the products, and those were at most 0.5 eV lower.", "As a test of the program alone, VASP made r²SCAN+rVV10 single points on the same structures for 1099 steps of smaller fragments without spin. Its barriers differed from our DFT code's by a mean 0.004 eV (0.6% of their mean size), and by at most 0.03."], "outcome": "On the lowest proposed path DFT couldn't converge this step's saddle, so the barrier is only an estimate, which may be too high or too low. The top is no stationary point: DFT relaxed it with its reacting coordinates held where PET-MAD's path was highest, and with springs on any other bond within the adsorbate that was about to part. ", "in_rev-vdW-DF2": {"apart": {"MoO2N*": "Mo to 4 Mo; N to 2 Mo; O to 1 Mo (×2)", "HBr*": "Br to 1 Mo"}, "at_the_top": {"bonds_to_the_slab_Å": {"Mo1–Mo(s)": [2.64, 2.7, 3.15, 3.23], "N4–Mo(s)": [2.1, 2.12], "O5–Mo(s)": [2.06], "O6–Mo(s)": [2.01]}, "own_bonds_Å": {"Br2–H3": 1.75, "Mo1–N4": 1.81, "Mo1–O5": 1.95, "H3–O5": 1.15, "Mo1–O6": 1.85}, "bader_charge_e": -1.65, "bader_charges_e": {"Mo1": 1.65, "Br2": -0.53, "H3": 0.49, "N4": -1.18, "O5": -1.1, "O6": -0.97}, "work_function_eV": {"clean": 4.15, "with_it": 5.67}, "d_band_centre_of_the_bonded_atoms_when_clean_eV": -0.3, "largest_move_of_a_slab_atom_Å": 0.24, "wavenumbers_cm-1": "86i 19 82 116 129 151 197 235 352 398 430 471 569 669 706 736 786 1285", "structure_Å": "Mo1 0.00 0.00 1.79; Br2 -1.43 -1.17 4.55; H3 -1.40 -1.71 2.89; N4 1.76 0.04 1.36; O5 -1.00 -1.68 1.80; O6 -0.96 1.58 1.83; Mo(s) 2.09 1.38 -0.25; Mo(s) -0.94 -1.51 -0.24; Mo(s) 2.03 -1.36 -0.19; Mo(s) -0.86 1.54 -0.17"}}, "notes": ["MoO2(HBr)N* has no energy, as it relaxed to MoO2(NH)Br*."], "run_times": ["a search for a fragment's poses with the learned potential PET-MAD (114 atoms): 1,176 s on 16 vCPUs (AMD EPYC).", "a search for a step's saddles with the learned potential PET-MAD (114 atoms): 3,119 s on 16 vCPUs (Intel Xeon).", "rev-vdW-DF2 search for a saddle and its ends in our DFT code, with the learned potential PET-MAD choosing the steps (114 atoms): 2,070 s on 16 vCPUs (AMD EPYC).", "rev-vdW-DF2 relaxation of a slab in our DFT code (108 atoms): 56 s on 16 vCPUs (AMD EPYC).", "rev-vdW-DF2 single point on a slab in our DFT code, with a search for lower electronic states, 3 runs (108 to 114 atoms): 31 to 1,487 s each on 16 vCPUs (AMD EPYC, Intel Xeon).", "r²SCAN+rVV10 single point on a slab in our DFT code, with a search for lower electronic states, 2 runs (108 to 114 atoms): 227 to 343 s each on 16 vCPUs (AMD EPYC, Intel Xeon).", "optB88-vdW single point on a slab in our DFT code, with a search for lower electronic states, 2 runs (108 to 114 atoms): 95 to 105 s each on 16 vCPUs (Intel Xeon).", "RPBE single point on a slab in our DFT code, with a search for lower electronic states, 2 runs (108 to 114 atoms): 94 to 122 s each on 16 vCPUs (Intel Xeon).", "searches for saddles and their ends with a learned potential, and not DFT (114 atoms): 39 s on one shared H100.", "rev-vdW-DF2 force constants of an adsorbate by finite differences in our DFT code (114 atoms): 1,565 s on 16 vCPUs (Intel Xeon)."]}